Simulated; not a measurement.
{"material": "amorphous Ge₂₃Sb₁₂Te₅₆Se₉", "family": "infrared chalcogenide glasses", "design": {"base": "Te", "second": "Sb", "second_percent": 12, "third": "Ge", "third_percent": 23, "fourth": "Se", "fourth_percent": 9}, "nominal_atomic_percent": {"Ge": 23.0, "Sb": 12.0, "Se": 9.0, "Te": 56.0}, "method": "One cell of this glass, which learned potentials quenched from the melt and DFT then relaxed. One cell's values scatter about the glass's. The melts were cooled under a load, which was chosen to bring six trial glasses near their measured densities. So fast a quench leaves more disorder than a real glass has, and the composition may really crystallise or unmix. VASP then calculated the cells in r²SCAN+rVV10 at one k-point, without spin. A cell counts as relaxed if no force is over 0.15 eV/Å. A learned potential proposes how the ions follow a strain or a field, and directions in which it slides are pinned. That can leave one cell's modulus a fifth too high. The moduli are Voigt's averages, an upper bound. Neighbours are counted within 0.4 Å of the sum of their covalent radii but not across four-membered rings, and their means are over the atoms. The mean bond length averages each kind of bond's median. The formation energy is from the elements' crystals and molecules, whose runs had their own cutoff and k-meshes, with no correction. The electrons' responses are plain r²SCAN's. The spectrum is of independent electrons on a finer mesh, with the empty bands raised by HSE06's shift. Tauc's line is fitted where α is 100,000 to 400,000 per cm. The index is at 1550 nm, from that spectrum alone. The index leaves out the defects' absorption, below the Tauc gap or under 0.25 eV in r²SCAN. A nearly gapless cell's index can be a fifth from the others'.", "check_against_measurements": {"summary": "Against measurements on chalcogenide films and glasses, this method's mean error, and its root-mean-square error in a change, were: density 3% low and 4% (32 cases, and 1 with no value); Young's modulus 14% low and 20% (32 cases); index 7% high and 11% (18 cases); dielectric constant κ 4% high and 24% (8 cases, and 2 with no value); Tauc gap 22% low and 29% (27 cases). Over amorphous materials of all sorts, they were 1% high and 2% for 50 bond lengths, and 1% high and 13% for 53 coordination numbers. Between like materials the Tauc gap did no better than predicting no change. There were too few cases to judge dielectric constant κ. No formation energy or thermal conductivity was compared.", "properties": {"density": {"bar": "met", "least_change_taken_as_resolved": "10%"}, "Young's modulus": {"bar": "missed, with an error in a change of 20%, against a bar of 13% and 44% for predicting no change", "least_change_taken_as_resolved": "22%"}, "refractive index": {"bar": "missed, with an error in a change of 11%, against a bar of 3.5% and 22% for predicting no change", "least_change_taken_as_resolved": "13%"}, "mean bond length": {"bar": "missed, with an error in a change of 2.7% among films, against a bar of 2% and 22% for predicting no change", "least_change_taken_as_resolved": "4%"}, "mean coordination number": {"bar": "missed, with an error in a change of 13% (15% among films), against a bar of 10% and 69% for predicting no change", "least_change_taken_as_resolved": "17%"}}, "failed": {"Tauc gap, between like materials": "an error in a change of 29%, against a bar of 9% and 24% for predicting no change"}}, "atoms_in_the_cell": {"Ge": 23, "Sb": 12, "Se": 9, "Te": 56}, "density_g_per_cm3": 5.436, "youngs_modulus_gpa": 21.38, "mean_coordination": 2.68, "mean_bond_length_angstrom": 2.704, "formation_energy_ev_per_atom": 0.001, "static_dielectric_constant": 24.916, "refractive_index": 4.217, "tauc_gap_ev": 0.735, "bulk_modulus_gpa": 15.071, "shear_modulus_gpa": 8.46, "electronic_dielectric_constant": 13.991, "hse06_gap_between_levels_at_gamma_ev": 0.959, "failures": [], "structure_from_the_learned_potential": {"cubic_cell_side_angstrom": 14.88, "positions_angstrom": {"Ge": [[9.806, 3.544, 1.386], [13.536, 1.881, 5.844], [1.363, 9.691, 10.237], [8.887, 1.949, 12.737], [10.465, 3.11, 6.867], [12.595, 13.436, 13.805], [14.097, 13.001, 1.886], [7.337, 1.125, 6.833], [8.688, 1.343, 10.287], [13.006, 11.313, 9.644], [5.984, 11.107, 14.47], [8.087, 11.794, 5.432], [10.728, 14.665, 5.399], [14.565, 9.257, 6.767], [3.365, 5.999, 3.896], [1.793, 13.019, 7.556], [0.883, 9.022, 3.43], [7.213, 12.487, 8.988], [6.571, 8.435, 8.934], [5.33, 1.463, 14.34], [3.956, 6.91, 10.245], [2.763, 4.088, 12.558], [1.883, 5.947, 0.274]], "Sb": [[0.067, 14.594, 5.163], [10.065, 11.489, 1.407], [2.792, 14.541, 1.594], [10.552, 5.628, 12.641], [7.314, 5.283, 7.734], [11.292, 6.742, 9.161], [5.436, 2.221, 3.302], [4.635, 0.221, 9.997], [0.949, 14.613, 10.907], [13.755, 5.274, 6.957], [2.37, 10.787, 14.651], [6.834, 9.61, 2.922]], "Se": [[12.455, 9.946, 7.76], [14.084, 7.786, 4.963], [3.422, 1.78, 12.666], [3.12, 8.315, 4.208], [3.936, 2.554, 1.186], [11.483, 1.894, 4.487], [14.831, 3.744, 5.145], [0.661, 4.534, 13.645], [14.248, 10.303, 11.384]], "Te": [[8.176, 5.309, 0.086], [1.548, 4.729, 2.542], [12.868, 10.451, 1.378], [2.182, 11.83, 2.394], [0.641, 8.188, 0.736], [12.004, 14.65, 11.548], [10.738, 11.93, 10.782], [11.758, 14.41, 1.135], [9.273, 11.539, 7.732], [7.662, 13.868, 11.151], [8.859, 9.004, 0.512], [5.53, 5.542, 2.459], [9.597, 10.147, 4.056], [10.015, 8.219, 11.106], [8.519, 7.913, 7.287], [5.325, 13.622, 7.582], [11.294, 5.668, 5.524], [0.279, 13.309, 14.205], [2.695, 8.383, 12.039], [14.179, 13.568, 8.726], [6.362, 2.418, 9.365], [9.925, 0.434, 7.874], [1.096, 11.138, 5.742], [12.958, 5.411, 11.013], [7.99, 3.533, 5.515], [8.375, 14.174, 4.3], [4.258, 12.688, 13.4], [11.742, 10.954, 13.637], [2.217, 1.245, 8.854], [0.395, 0.907, 2.644], [2.873, 11.66, 9.539], [11.031, 2.876, 13.91], [6.202, 10.563, 10.415], [4.519, 14.411, 3.796], [9.534, 4.42, 9.317], [3.692, 4.965, 6.281], [3.574, 2.307, 5.429], [8.458, 14.672, 14.16], [12.686, 5.174, 3.149], [4.213, 5.808, 13.926], [7.854, 10.048, 12.938], [8.094, 1.432, 1.509], [14.093, 1.716, 11.88], [2.717, 4.627, 9.985], [6.502, 6.649, 10.841], [12.654, 12.934, 4.894], [4.178, 8.129, 7.934], [7.062, 12.41, 1.556], [12.426, 6.731, 14.413], [0.787, 7.762, 8.563], [5.7, 10.835, 5.346], [13.11, 2.736, 8.284], [6.827, 3.606, 13.186], [10.866, 6.869, 1.807], [7.175, 6.925, 4.147], [4.658, 9.123, 0.659]]}}, "structure_relaxed_by_dft": {"cubic_cell_side_angstrom": 14.973, "positions_angstrom": {"Ge": [[10.15, 3.152, 1.352], [13.506, 1.87, 5.782], [1.557, 9.832, 10.249], [8.954, 1.94, 12.81], [10.425, 3.196, 6.755], [12.75, 13.5, 13.82], [14.057, 13.242, 1.99], [7.546, 0.96, 6.874], [8.322, 1.284, 10.463], [13.232, 11.403, 9.62], [5.782, 11.078, 14.562], [8.056, 11.796, 5.51], [11.004, 14.54, 5.777], [14.824, 9.293, 6.792], [3.375, 5.942, 3.791], [1.795, 13.177, 7.49], [0.862, 9.021, 3.337], [7.277, 12.678, 9.052], [6.648, 8.579, 9.081], [5.777, 1.39, 14.545], [4.059, 6.98, 10.405], [2.812, 4.012, 12.555], [1.823, 5.9, 0.192]], "Sb": [[0.09, 14.714, 5.224], [10.088, 11.579, 1.544], [2.835, 14.562, 1.663], [10.466, 5.517, 12.789], [7.304, 5.471, 7.976], [11.341, 6.92, 9.369], [5.464, 2.151, 3.351], [4.458, 0.579, 10.263], [0.995, 14.846, 10.856], [13.841, 5.335, 6.95], [1.894, 11.261, 14.586], [6.656, 9.635, 2.822]], "Se": [[12.713, 10.087, 7.693], [14.229, 7.793, 5.04], [3.403, 1.675, 12.661], [3.104, 8.264, 4.083], [4.104, 2.378, 1.137], [11.458, 1.706, 4.507], [14.805, 3.765, 5.093], [0.7, 4.378, 13.655], [14.515, 10.465, 11.375]], "Te": [[8.667, 5.277, 0.45], [1.608, 4.611, 2.428], [12.793, 10.586, 1.437], [2.111, 11.865, 2.369], [0.531, 8.1, 0.728], [12.172, 14.617, 11.517], [10.95, 11.878, 10.799], [11.931, 14.639, 1.02], [9.31, 11.634, 7.789], [7.452, 13.924, 11.341], [8.924, 9.182, 0.452], [5.611, 5.497, 2.403], [9.744, 10.33, 4.139], [9.862, 8.169, 11.357], [8.603, 8.021, 7.437], [5.618, 14.057, 7.562], [11.323, 5.643, 5.559], [0.416, 13.721, 14.133], [2.848, 8.566, 12.127], [14.285, 13.702, 8.7], [6.231, 2.696, 9.661], [9.815, 0.517, 8.434], [1.387, 11.093, 5.803], [12.975, 5.511, 11.229], [7.861, 4.071, 5.496], [8.494, 14.298, 4.67], [4.102, 12.814, 13.567], [11.9, 11.02, 13.649], [2.219, 1.4, 8.751], [0.42, 0.889, 2.685], [2.943, 11.883, 9.522], [11.223, 2.716, 13.834], [6.181, 10.746, 10.452], [4.442, 14.454, 3.955], [9.692, 4.511, 9.252], [3.633, 5.013, 6.19], [3.556, 2.323, 5.393], [8.745, 14.603, 14.105], [12.575, 5.093, 3.122], [4.206, 5.753, 13.967], [7.827, 10.318, 13.052], [8.125, 1.197, 1.357], [14.144, 1.734, 11.83], [2.789, 4.712, 10.038], [6.652, 6.837, 11.048], [12.924, 12.913, 4.582], [4.287, 8.137, 8.051], [6.803, 12.253, 1.695], [12.473, 6.648, 14.363], [0.87, 7.828, 8.671], [5.655, 10.853, 5.362], [12.92, 2.785, 8.194], [7.003, 3.649, 13.483], [10.921, 6.942, 1.769], [7.292, 6.633, 4.237], [4.586, 9.113, 0.81]]}}, "run_times": ["melt and quench on a learned NEP in LAMMPS, and an anneal on PET-MAD-S 1.6, 6 runs (100 atoms): 937 to 1,016 s each on 4 vCPUs (AMD EPYC).", "r²SCAN+rVV10 relaxation in VASP, 6 runs (100 atoms): 658 to 2,277 s each on 16 vCPUs (AMD EPYC).", "r²SCAN response to a field in VASP, 4 runs (100 atoms): 2,252 to 5,198 s each on 16 vCPUs (AMD EPYC, Intel Xeon).", "r²SCAN+rVV10 force constants in VASP, 4 runs (100 atoms): 640 to 1,099 s each on 16 vCPUs (AMD EPYC, Intel Xeon).", "r²SCAN+rVV10 elastic constants in VASP, 6 runs (100 atoms): 1,075 to 2,416 s each on 16 vCPUs (AMD EPYC, Intel Xeon).", "HSE06 levels in VASP, 4 runs (100 atoms): 202 to 285 s each on 16 vCPUs (AMD EPYC, Intel Xeon).", "r²SCAN optical spectrum in VASP, 4 runs (100 atoms): 668 to 1,116 s each on 16 vCPUs (AMD EPYC, Intel Xeon)."]}